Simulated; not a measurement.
{"formula": "Cu8AuAl2", "space_group": "C2/m", "property": "orbital make-up of the electronic states", "method": {"name": "r²SCAN, with Löwdin's projections of the states", "program": "our DFT code", "known_error": "In our tests on 61 crystals, our DFT code and VASP agreed within 0.05 eV on a centre and 1 point on a share nine times in ten, but another choice of orbitals often changes a share by 10 to 60% of itself, and typically moves a centre by 0.1 eV, or by 0.3 for an early metal's d and 0.7 for a metal's p."}, "notes": ["Our DFT code projects the states on free atoms' orbitals, made orthogonal by Löwdin's method, and our own script averages over energy, so counts and shares are approximate.", "A shell's centre is the mean energy of the middle 80% of its filled states, over all its element's atoms, and its marks are the means around their 10% and 90% points. Its count includes its share of the bonds, so a formally empty shell has one too.", "Energies are from the Fermi level, and states are counted down to −12 eV, or −17 for Al 3p. A shell may have gaps between its marks, so its centre is a mean and needn't be a level. Weight in a distant band can pull a mark far out, and the centre too.", "Densities of states are of both spins, and are converged to about 5%, except beside narrow peaks and in dips. Those at the Fermi level are averaged over about 0.1 eV, so beside a steep edge they take in its tail.", "These states are calculated without spin–orbit coupling, which would split Au 5d."], "caution": "Some of these results are doubtful; see the notes after them.", "values": {"filled_shells": {"Cu 3d": {"electrons_per_atom": 9.8, "centre_eV": -3.28, "lower_mark_eV": -4.8, "upper_mark_eV": -2.1}, "Au 5d": {"electrons_per_atom": 9.7, "centre_eV": -5.19, "lower_mark_eV": -6.4, "upper_mark_eV": -2.5}, "Al 3p": {"electrons_per_atom": 2.7, "centre_eV": -4.27, "lower_mark_eV": -8.0, "upper_mark_eV": -0.7}}, "states_at_the_fermi_level_per_eV_per_atom": 0.29, "mean_states_per_eV_per_atom_in_ranges_from_the_fermi_level": {"−1.5 to 0 eV": 0.34, "−0.3 to 0 eV": 0.29, "0 to 0.3 eV": 0.27, "0 to 1.5 eV": 0.25}, "shares_at_the_fermi_level_percent": {"Al 3p": 26, "Cu 3d": 24, "Au 5d": 3, "the rest": 47}, "states_at_the_fermi_level_per_eV_per_atom_of_its_element": {"Cu 3d": 0.096, "Au 5d": 0.099, "Al 3p": 0.4}}, "structure": {"cell": {"a": 13.233, "b": 3.684, "c": 5.921, "beta": 106.85}, "sites": [["Cu", "4i", 0.0929, 0, 0.4613], ["Cu", "4i", 0.1824, 0, 0.9098], ["Cu", "4i", 0.3573, 0, 0.8045], ["Cu", "4i", 0.4551, 0, 0.2821], ["Au", "2a", 0, 0, 0], ["Al", "4i", 0.2763, 0, 0.3496]], "relaxed_in": "r²SCAN", "starting_structure": "a calculated one from the Alexandria database"}, "ground_state": {"method": "r²SCAN", "program": "our DFT code", "energy_above_hull_meV_per_atom": 39, "magnetic_order": "none"}, "notes_on_the_results": {"notes": ["Within 1.5 eV of the Fermi level the density of states, per eV and atom and averaged over about 0.1 eV, is highest (0.46) at the lower end of that range. Within 1.5 eV of the Fermi level it is lowest (0.22) at the upper end of that range.", "The rest of the states lies in shells that aren't named, such as most elements' outer s, or in no orbital, as between the atoms. At the Fermi level it is so large that the named shells are a poor description. Most metals' empty p shells aren't projected on, so their neighbours' counts and shares take in part of that weight."]}, "run_times": {"this_property": ["Our DFT code, r²SCAN single point with density of states (11 atoms, 600 k-points, 4,332-point k-mesh for the density of states): 1.8 min on 16 vCPUs (AMD EPYC)."]}}